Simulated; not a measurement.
{"formula": "Pd8Au", "space_group": "I4/mmm", "property": "relaxed structure and formation energy", "method": {"name": "r²SCAN", "program": "dft", "known_error": "On alloys and other crystals with few anions or none in our tests, it missed measured formation enthalpies by 0.05 eV per atom and volumes by 1.5% on average. Its competing phases and elements may have used any of our builds. Put on one zero, their energies agreed within 0.13 meV per atom in nine of ten, but about one magnetic run in fifty ended in another state."}, "notes": ["A learned potential took the relaxation's first steps, and DFT finished it. No distortion of lower symmetry was looked for, except any that an order of spins or orbitals brings, so the crystal may be unstable against one.", "The values with spin–orbit coupling rest on a further run, with no atom moved and the spins started along c. All the others leave it out.", "The hull is built from a list of measured and predicted phases of these elements, in the same method. Most of those were relaxed by a learned potential and then loosely by DFT, which in a few left the potential's cell as it was.", "In our tests the cohesive energies of 22 transition metals missed by 0.4 eV per atom on average, and a compound carries its elements' errors in proportion.", "The states at the Fermi level are averaged over about 0.1 eV.", "A label such as Pd1 counts that element's sites, in the structure's order.", "The formation energy is relative to fcc Pd (ferromagnetic in r²SCAN, unlike the real metal; the moments lower that metal by about 10 meV per Pd atom) and fcc Au.", "Our list of phases has no other structure of this formula, so none was compared."], "caution": "Some of these results are doubtful; see the notes after them.", "structure": {"cell": {"a": 8.348, "c": 3.935}, "sites": [["Pd", "8h", 0.3318, 0.3318, 0], ["Pd", "8i", 0.3349, 0, 0], ["Au", "2a", 0, 0, 0]], "relaxed_in": "r²SCAN", "before_relaxation": {"source": "a calculated one from the Alexandria database", "space_group": "I4/mmm", "cell": {"a": 8.432, "c": 3.971}, "sites": [["Pd", "8h", 0.3319, 0.3319, 0], ["Pd", "8i", 0.3349, 0, 0], ["Au", "2a", 0, 0, 0]]}}, "values": {"formation_energy_eV_per_atom": -0.018, "energy_above_hull_meV_per_atom": 7, "cohesive_energy_eV_per_atom": 4.04, "band_gap_eV": 0.0, "states_at_fermi_level_per_eV_per_atom": 1.53, "unenhanced_sommerfeld_coefficient_mJ_per_K2_per_mol_of_atoms": 3.6, "density_g_per_cm3": 12.7, "volume_Å3_per_atom": 15.24, "magnetic_order": "ferromagnetic", "kind_of_order_is_decided_in_this_method": true, "net_moment_μB_per_formula_unit": 2.47, "formation_energy_with_spin_orbit_eV_per_atom": -0.023, "band_gap_with_spin_orbit_eV": 0.0, "states_at_fermi_level_with_spin_orbit_per_eV_per_atom": 1.65, "dimensions_of_bonding": 3, "is_polar": false, "nearest_neighbours_Å": {"Pd–Pd": 2.76, "Pd–Au": 2.8}, "neighbours": {"Pd1": "10 Pd at 2.76 to 2.81 Å and 2 Au at 2.80 Å [cuboctahedron]", "Pd2": "11 Pd (1 at 2.76, 6 at 2.77 and 4 at 2.79 Å) and 1 Au at 2.80 Å [cuboctahedron]", "Au": "12 Pd at 2.80 Å [cuboctahedron]"}, "shortest_distances_of_other_pairs_Å": {"Au–Au": 3.94}, "lowest_mixture_of_other_formulas": [{"formula": "Pd", "share_of_atoms": 0.556}, {"formula": "Pd3Au", "space_group": "Pm-3m", "share_of_atoms": 0.444, "formation_energy_eV_per_atom": -0.055, "structure_is_from": "the Materials Project"}], "energy_above_that_mixture_meV_per_atom": 7}, "notes_on_the_results": {"notes": ["The relaxed crystal is itself among the listed phases, one from Alexandria.", "DFT often gives a metal weak moments that the real one lacks, so this one's may not be real."]}, "run_times": {"relaxation_and_ground_state": ["The learned potential PET-MAD, first guess at the structure, which DFT may not use (9 atoms): 13 s on 4 vCPUs (AMD EPYC).", "r²SCAN single point, 5 runs (9 atoms): from 12 s (320 k-points, light settings) to 29 s (648 k-points) on 4 vCPUs (Intel Xeon), summing to 1.7 min.", "r²SCAN relaxation (9 atoms, 320 k-points, spin-polarised, 4 steps): 17 s on 4 vCPUs (Intel Xeon 6975P-C).", "r²SCAN single point, 5 runs (spin-polarised, light settings): from 42 s (9 atoms, 320 k-points) to 4.2 min (18 atoms, 160 k-points) on 4 vCPUs, summing to 10 min.", "r²SCAN single point with band energies (9 atoms, 648 k-points, bands at 159 k-points, spin-polarised): 49 s on 4 vCPUs (AMD EPYC 9R45).", "r²SCAN single point with density of states (9 atoms, 192 k-points, 1,536-point k-mesh for the density of states, spin-polarised): 89 s on 4 vCPUs (Intel Xeon).", "r²SCAN+SOC single point with density of states (9 atoms, 192 k-points, 1,536-point k-mesh for the density of states): 3.7 min on 4 vCPUs (Intel Xeon Platinum 8488C).", "Together these used 73 vCPU-minutes."]}}